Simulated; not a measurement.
{"formula": "Rb5InPb8", "space_group": "R-3m", "property": "surface energy and band edges", "of": {"face": "(0 0 0 1)", "terminations": ["Rb, with Pb at 1.61 Å beneath it as cut", "Pb, with Rb at 0.47 Å beneath it as cut"]}, "method": {"name": "r²SCAN on a slab", "program": "dft"}, "notes": ["The slab's two sides differ, so its energy and stress are their means, and any pair of numbers is in the order of the terminations.", "The slab is bare and stoichiometric. A learned potential (PET-OMat) chose its cut.", "The values leave out spin–orbit coupling.", "The remaining notes are on the crystal's structure and ground state.", "Without spin–orbit coupling, the gap in r²SCAN of a compound of Pb, Bi or Po can be far wider than the real one, as it is in PbTe and Bi₂Te₃."], "caution": "Some of these results are doubtful; see the notes after them.", "values": {"mean_surface_energy_J_per_m2": null, "ionisation_energy_eV": null, "electron_affinity_eV": null}, "structure": {"cell": {"a": 7.095, "c": 38.79}, "sites": [["Rb", "3a", 0, 0, 0], ["Rb", "6c", 0, 0, 0.181], ["Rb", "6c", 0, 0, 0.2798], ["In", "3b", 0, 0, 0.5], ["Pb", "6c", 0, 0, 0.3747], ["Pb", "18h", 0.157, 0.843, 0.5645]], "relaxed_in": "r²SCAN", "starting_structure": "a calculated one from the Materials Cloud three-dimensional crystals database, as copied in the data set Massive Atomic Diversity", "slab": {"atoms": 28, "thickness_A": 25.9, "surface_cell": {"a": 7.09, "b": 7.09, "gamma": 120.0}}}, "ground_state": {"method": "r²SCAN", "program": "dft", "energy_above_hull_meV_per_atom": 0, "magnetic_order": "none"}, "notes_on_the_results": {"notes": ["As cut, the slab seems to have an electric field inside, from a polar cut or from charge that passes between its sides, and it wasn't relaxed. Another termination of this face needn't have one. Such a field tilts a slab's levels, and makes its energy depend on its thickness. So its figures are unreliable, and none is given as a value.", "The cut breaks 18.4 Rb–Pb (3.68 to 4.52 Å) bonds per nm², besides 6.9 Rb–Rb (4.59 Å) contacts, for the two new faces together."], "on_the_method": {"known_error": "None applies, since it gives no value."}}, "run_times": {"this_property": ["The learned potential PET-OMat, first guess at the structure, which DFT may not use (14 atoms): 8 s on 4 vCPUs (AMD EPYC).", "The learned potential PET-OMat, screening and relaxations of candidate slabs, 3 runs (at most 128 atoms): from 64 s (1 face) to 5.0 min (13 faces) on 16 vCPUs, summing to 7.2 min.", "r²SCAN single point, 5 runs: from 17 s (14 atoms, 48 k-points) to 52 s (28 atoms, 16 k-points, cell with vacuum) on 4 vCPUs (AMD EPYC), summing to 3.2 min.", "r²SCAN single point, 18 runs: from 13 s (28 atoms, 12 k-points, cell with vacuum) to 1.9 min (42 atoms, 32 k-points, cell with vacuum) on 16 vCPUs, summing to 12 min.", "r²SCAN relaxation in a fixed cell, 8 runs (cell with vacuum): from 29 s (28 atoms, 8 k-points, 5 steps) to 2.8 min (84 atoms, 4 k-points, 8 steps) on 16 vCPUs (AMD EPYC), summing to 9.6 min.", "r²SCAN single point with band energies, 4 runs (bands at 14 k-points, cell with vacuum): from 55 s (42 atoms, 12 k-points) to 4.5 min (84 atoms, 6 k-points) on 16 vCPUs (AMD EPYC), summing to 8.5 min.", "r²SCAN single point with band energies (14 atoms, 32 k-points, bands at 1 k-point): 11 s on 4 vCPUs (AMD EPYC).", "HSE06 single point (14 atoms, 32 k-points): 19 s on 32 vCPUs (AMD EPYC).", "HSE06 single point, 4 runs (cell with vacuum): from 87 s (28 atoms, 6 k-points) to 6.2 min (56 atoms, 4 k-points) on 16 vCPUs (AMD EPYC), summing to 11 min.", "Together these used 13 vCPU-hours.", "These runs were for 6 cuts of its faces together."]}}